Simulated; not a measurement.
{"formula": "Bi2MnTe4", "space_group": "R-3m", "property": "relaxed structure and ground state", "method": {"name": "vdW-DF3-opt2", "program": "VASP 6.6.1", "in_general": "The crystal is relaxed with density functional theory in VASP, a plane-wave PAW code, using vdW-DF3-opt2, a nonlocal van der Waals functional, with spin. DFT starts from a learned potential's guess (PET-MAD or PET-OMat) where that lies near the starting structure, and from the starting structure too where the guess goes far. A few collinear magnetic orders are tried wherever a moment survives, and the relaxation keeps the starting symmetry unless such an order lowers it. All this is at 0 K, for perfectly ordered crystals, without zero-point energy, spin–orbit coupling or a Hubbard U. VASP gives the energies, forces and stresses, and our own optimiser moves the atoms and the cell, with the stress corrected for the finite cutoff.", "caveats": ["Spin–orbit coupling, which is left out, may narrow or close this gap. In our tests on 266 insulators with bismuth, pooled over methods from PBE and r²SCAN to hybrids and G₀W₀, it took 0.45 eV off the gap in the median, and up to 1.7.", "This functional's exchange is a GGA's, which makes a magnetic insulator's gap far too narrow, or closes it. In our test rev-vdW-DF2 gave NiCl₂ 1.0 eV, where HSE06 gave 4.2."]}, "notes": ["This functional's exchange is a GGA's, which makes a magnetic insulator's gap far too narrow, or closes it. In our test rev-vdW-DF2 gave NiCl₂ 1.0 eV, where HSE06 gave 4.2."], "caution": "Some of these results are doubtful; see the notes after them.", "values": {"volume_Å3_per_atom": 31.34, "density_g_per_cm3": 7.44, "formation_energy_eV_per_atom": -0.159, "band_gap_eV": 0.37, "least_direct_gap_eV": 0.51, "magnetic_order": "antiferromagnetic", "net_spin_moment_μB_per_formula_unit": 0.0, "largest_atomic_spin_moment_μB": 4.19}, "structure": {"cell": {"a": 4.313, "c": 40.852}, "sites": [["Bi", "6c", 0, 0, 0.4226], ["Mn", "3a", 0, 0, 0], ["Te", "6c", 0, 0, 0.1325], ["Te", "6c", 0, 0, 0.2968]], "relaxed_in": "vdW-DF3-opt2", "starting_structure": "a measured one from the Crystallography Open Database", "before_relaxation": {"space_group": "R-3m", "cell": {"a": 4.334, "c": 40.91}, "sites": [["Bi", "6c", 0, 0, 0.4249], ["Mn", "3a", 0, 0, 0], ["Te", "6c", 0, 0, 0.1333], ["Te", "6c", 0, 0, 0.2944]]}}, "measured": ["Measured at an unlisted temperature: a = 4.334 Å and c = 40.910 Å (Lee et al., CrystEngComm, 2013; COD 7210230). The relaxed volume is 1.1% smaller. In the measured cell, the relaxed fractional coordinates put every atom within 0.10 Å of its measured place."], "notes_on_the_results": {"notes": ["Relaxed Bi₂MnTe₄: space group R-3m, 7 atoms in the primitive cell, 31.34 Å³ per atom, 7.44 g/cm³", "Neighbours: Bi has 6 Te (3 at 3.05 and 3 at 3.29 Å) [BiTe₆ octahedron, angles 82 to 94°]. Mn has 6 Te at 2.90 Å [MnTe₆ octahedron, angles 84 to 96°]. Te1 has 3 Bi at 3.05 Å. Te2 has 3 Mn at 2.90 Å and 3 Bi at 3.29 Å.", "The strongest bonds, judged by their lengths, form layers, and the shortest contact between those is Te–Te at 3.74 Å.", "DFT ends in this structure both from the starting structure and from a learned potential's guess.", "Formation energy: −0.159 eV per atom, from rhombohedral Bi (space group R-3m), antiferromagnetic fcc Mn (space group Fm-3m, not its usual form) and trigonal Te (space group P3_121).", "Magnetism: antiferromagnetic, with no net moment. Spins are opposed in 2/3 of the Mn–Mn pairs at 4.31 Å. The spins form alternating (101) layers, 3.7 Å apart. The moments within atomic spheres, whose radii are about 0.4 of each atom's shortest bond and so grow with it, are Mn ±4.19 μB.", "This is the lowest state found from five collinear starts. On the structure relaxed from parallel spins, rougher runs with fewer k-points give the states these energies in meV per Mn, by the share of Mn–Mn pairs that are opposed: 2/3 at 4.32 Å, 1/3 at 7.47 Å and 2/3 at 13.90 Å, −22; this order (2/3 at 4.32 Å, 2/3 at 7.47 Å and 1/3 at 13.90 Å), −22; 2/3 at 4.32 Å, 2/3 at 7.47 Å and 2/3 at 13.90 Å, −21; none at 4.32 Å, none at 7.47 Å and all at 13.90 Å, −8.1; parallel, 0. With each relaxed and with the full k-points, this state lies 24 meV per Mn below parallel spins. The order that is lowest in the list has no final run to set against this one, so the pattern of the opposed spins is in doubt.", "By our own fit to the orders' energies, the Mn–Mn pairs at 4.32 Å favour opposed spins, yet this order has 1/3 of them parallel. So a non-collinear order, which this search leaves out, is likely to be lower.", "This order strains the crystal by up to 0.2% and shifts atoms by up to 0.01 Å, which is averaged out in the structure above. Before that averaging, Mn has 6 Te (4 at 2.89 and 2 at 2.92 Å).", "Band gap (vdW-DF3-opt2): 0.37 eV, indirect. The least direct gap is 0.51 eV. That is in the zone of the magnetic cell, which is twice as large as the crystal's primitive cell and folds its bands. Spin–orbit coupling, which is left out, may narrow or close this gap. In our tests on 266 insulators with bismuth, pooled over methods from PBE and r²SCAN to hybrids and G₀W₀, it took 0.45 eV off the gap in the median, and up to 1.7."], "on_the_method": {"caveats": ["The order that is lowest in the list has no final run to set against this one, so the pattern of the opposed spins is in doubt."]}}, "run_times": {"this_calculation": ["VASP, vdW-DF3-opt2 single point, 22 runs: from 19 s (7 atoms, 128 k-points, light settings) to 6.8 min (14 atoms, 64 k-points, spin-polarised, light settings) on 16 vCPUs, summing to 50 min.", "VASP, vdW-DF3-opt2 single point (28 atoms, 32 k-points, spin-polarised, light settings): 9.1 min on 32 vCPUs (Intel Xeon).", "The learned potential PET-OMat, finite-difference Hessian to precondition DFT's relaxation, 19 runs: from 9 s (7 atoms) to 14 s (14 atoms) on 4 vCPUs (AMD EPYC), summing to 3.7 min.", "VASP, vdW-DF3-opt2 relaxation, 19 runs: from 55 s (7 atoms, 49 k-points, 4 steps) to 35 min (7 atoms, 98 k-points, spin-polarised, 15 steps) on 16 vCPUs, summing to 3.8 h.", "VASP, vdW-DF3-opt2 single point with band energies (14 atoms, 64 k-points, bands at 201 k-points, spin-polarised): 29 min on 16 vCPUs (Intel Xeon).", "Together these used 87 vCPU-hours."]}}